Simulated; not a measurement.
{"formula": "CsAgUTe3", "space_group": "Cmcm", "property": "surface energy and band edges", "of": {"face": "(0 1 0)", "termination": "half a plane of Cs, with 2 Te at 2.05 Å beneath it as cut"}, "method": {"name": "r²SCAN+rVV10 on a slab", "program": "dft", "known_error": "Magnets with a gap are untested, and on ten faces of other crystals ionisation energies were on average 0.8 eV too low in r²SCAN and 0.4 eV off in HSE06, and up to 1.7 and 1.1 too low."}, "notes": ["The slab was started in the crystal's magnetic order, and no other was tried at the face.", "Its f electrons can settle in other orbitals than the crystal's, which isn't checked directly. In our tests that moved a metal's surface energy by about 0.1 J/m², and made an oxide's far too high.", "The moments are sizes, for each element's outermost atoms, however deep those lie. Each is within a sphere whose radius is about 0.4 of its atom's shortest bond, so a change in that bond at the face changes the value by that alone.", "The cut leaves half of one plane on each side, and a face that ends in a whole plane can have very different values.", "The cut breaks 15.5 Cs–Te (3.80 to 3.97 Å) bonds per nm², for the two new faces together.", "The slab's atoms weren't shaken in DFT, so any distortion that orders the orbitals at the face may have been missed. In our tests with a U on six faces whose ions have a choice of orbitals, shaking lowered two surface energies, by 12 and 23%.", "The slab is bare and stoichiometric. A learned potential (PET-OMat) chose its cut and starting positions, from which r²SCAN+rVV10 relaxed it, with its middle held. A reconstruction may have been missed.", "The remaining notes are on the crystal's structure and ground state.", "A partly filled 5f shell has several states in r²SCAN, and a calculation can end in one that is up to 0.1 eV per atom above the lowest, with another gap and another ranking of the magnetic orders.", "The ground state's moments on uranium are the spins alone, without the orbital moments that spin–orbit coupling brings. The real moments on uranium, and their order, may be quite different, or they may vanish.", "With moments on an open 5f shell, the gap in r²SCAN+rVV10 was typically one to two thirds of HSE06's in our tests, both without spin–orbit coupling, which may narrow them.", "With spin–orbit coupling a gap in r²SCAN+rVV10 is usually too narrow, so it needn't be nearer the real one than the gap without.", "r²SCAN+rVV10 can choose the wrong magnetic order, or give one to a crystal that really has none."], "caution": "The crystal's structure or ground state is in some doubt; see the notes after the results.", "structure": {"cell": {"a": 4.455, "b": 16.588, "c": 11.584}, "sites": [["Cs", "4c", 0, 0.2522, 0.25], ["Ag", "4c", 0, 0.5405, 0.25], ["U", "4a", 0, 0, 0], ["Te", "4c", 0, 0.938, 0.25], ["Te", "8f", 0, 0.3738, 0.5452]], "relaxed_in": "r²SCAN+rVV10", "starting_structure": "a calculated one from the Open Quantum Materials Database", "slab": {"atoms": 72, "thickness_A": 24.9, "surface_cell": {"a": 8.91, "b": 11.58, "gamma": 90.0}}}, "values": {"surface_energy_J_per_m2": 0.31, "ionisation_energy_eV": 2.8, "electron_affinity_eV": 2.23, "gap_at_face_eV": 0.56, "tensile_surface_stress_averaged_over_directions_N_per_m": 0.0, "outer_atoms_move_out_from_slab_middle_A": {"Cs": -0.31}, "moment_within_spheres_of_topmost_atoms_μB": {"U": 2.19}, "their_moment_within_spheres_in_the_crystal_μB": {"U": 2.19}}, "ground_state": {"method": "r²SCAN+rVV10", "program": "dft", "energy_above_hull_meV_per_atom": 0, "magnetic_order": "antiferromagnetic"}, "notes_on_the_results": {"notes": ["A calculation of the band edges in HSE06 failed.", "The values leave out spin–orbit coupling, which takes the crystal's gap from 0.56 to 0.45 eV, and can move both band edges.", "The remaining notes are on the crystal's structure and ground state.", "The ground state's band edges weren't searched for again with spin–orbit coupling, so its gap with that may be too wide."]}, "run_times": {"this_property": ["The learned potential PET-OMat, first guess at the structure, which DFT may not use (24 atoms): 12 s on 4 vCPUs (AMD EPYC).", "The learned potential PET-OMat, screening and relaxations of candidate slabs, 5 runs: from 64 s (at most 96 atoms, 1 face) to 5.8 min (at most 96 atoms, 13 faces) on 16 vCPUs (AMD EPYC), summing to 14 min.", "r²SCAN+rVV10 relaxation in a fixed cell, 3 runs (6 k-points, spin-polarised, cell with vacuum): from 4.2 min (48 atoms, 5 steps) to 12 min (72 atoms, 5 steps) on 16 vCPUs (AMD EPYC), summing to 22 min.", "r²SCAN+rVV10 relaxation in a fixed cell, 3 runs (72 atoms, spin-polarised, cell with vacuum): from 10 min (3 k-points, 6 steps) to 29 min (10 k-points, 4 steps) on 32 vCPUs, summing to 52 min.", "r²SCAN+rVV10 single point, 9 runs (spin-polarised): from 53 s (24 atoms, 40 k-points) to 29 min (72 atoms, 21 k-points, cell with vacuum) on 16 vCPUs (AMD EPYC), summing to 73 min.", "r²SCAN+rVV10 single point, 6 runs (spin-polarised): from 13 min (24 atoms, 357 k-points) to 79 min (120 atoms, 21 k-points, cell with vacuum) on 32 vCPUs, summing to 3.7 h.", "r²SCAN+rVV10 single point with band energies, 3 runs (spin-polarised): from 32 s (24 atoms, 8 k-points, bands at 1 k-point) to 18 min (72 atoms, 12 k-points, bands at 14 k-points, cell with vacuum) on 16 vCPUs (AMD EPYC), summing to 19 min.", "HSE06 single point with band energies, 2 runs (24 atoms, 8 k-points, bands at 1 k-point, spin-polarised): 27 to 39 min each on 32 vCPUs (AMD EPYC).", "PBEsol+U single point, 2 runs (24 atoms, 4 k-points, spin-polarised): 45 s to 6.2 min each on 4 vCPUs (AMD EPYC).", "PBEsol+U search for the lowest filling of the orbitals (24 atoms, 4 k-points, spin-polarised, light settings): 9.8 min on 4 vCPUs (AMD EPYC).", "HSE06 single point, with its SCF unconverged, 2 runs (48 atoms, 4 k-points, spin-polarised, cell with vacuum): 17 to 50 min each on 32 vCPUs.", "Together these used 253 vCPU-hours.", "These runs were for 5 cuts of its faces together."]}}